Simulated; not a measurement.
{"formula": "Ni2AuSe3", "space_group": "P-3m1", "property": "magnetic ground state among collinear orders", "method": {"name": "r²SCAN", "program": "dft", "known_error": "On metals of V to Ni other than oxides and halides in our tests, it told rightly whether a magnet has a net moment or is an antiferromagnet in 82 of 96, made strong magnets' net moments 14% too large on average, and gave moments to 13 of 22 that have no magnetic order. Its competing phases and elements may have used any of our builds. Put on one zero, their energies agreed within 0.13 meV per atom in nine of ten, but about one magnetic run in fifty ended in another state."}, "notes": ["The values leave out spin–orbit coupling."], "structure": {"cell": {"a": 7.025, "c": 5.034}, "sites": [["Ni", "1a", 0, 0, 0], ["Ni", "3e", 0.5, 0, 0], ["Au", "2d", "1/3", "2/3", 0.3402], ["Se", "6i", 0.1745, 0.8255, 0.7657]], "relaxed_in": "r²SCAN", "starting_structure": "a calculated one from the Alexandria database"}, "values": {"magnetic_order": "none", "kind_of_order_is_decided_in_this_method": true, "net_moment_μB_per_formula_unit": 0.0}, "ground_state": {"method": "r²SCAN", "program": "dft", "energy_above_hull_meV_per_atom": 59}, "notes_on_the_results": {"notes": ["No lower state came from starting with parallel or opposed spins."]}}